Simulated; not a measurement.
{"formula": "RbLaPuBr6", "space_group": "P-31c", "property": "magnetic ordering temperature, exchange couplings and magnons", "method": {"name": "r²SCAN+U (U = 1 eV on Pu) fit to collinear orders' energies, with a classical Monte Carlo", "program": "The DFT code and UppASD 6.0.2", "known_error": "Our tests had too few crystals with such spins to give its error."}, "notes": ["These values belong to the calculated collinear order, which may well not be the real one, and another order would have others.", "The couplings are from the energies of collinear orders, with the relaxed crystal held. 9 runs were made, in cells of up to 36 atoms. The k-meshes have 15 to 32 points.", "The Curie–Weiss temperature is much rougher than an ordering temperature, and can have the wrong sign where couplings compete.", "With the same couplings, quantum spins S would have mean-field and Curie–Weiss temperatures (S + 1)/S times as large as these classical ones.", "With a U the couplings and magnons may still be too strong. Classical spins order too low, which can hide that in the temperature.", "The remaining notes are on the crystal's structure and ground state.", "The ground state's two gaps alone don't show whether spin–orbit coupling has inverted the bands.", "With spin–orbit coupling a gap in r²SCAN+U is usually too narrow, unless the bands are inverted, so it needn't be nearer the real one than the gap without.", "r²SCAN+U can choose the wrong magnetic order, or give one to a crystal that really has none."], "caution": "Some of these results are doubtful; see the notes after them.", "values": {"curie_temperature_K": null}, "structure": {"cell": {"a": 7.794, "c": 14.452}, "sites": [["Rb", "2b", 0, 0, 0], ["La", "2c", "1/3", "2/3", 0.25], ["Pu", "2d", "2/3", "1/3", 0.25], ["Br", "12i", 0.0055, 0.3714, 0.1336]], "relaxed_in": "r²SCAN+U (U = 1 eV on Pu)", "starting_structure": "a calculated one from the Alexandria database"}, "ground_state": {"method": "r²SCAN+U", "program": "dft", "energy_above_hull_meV_per_atom": 25, "magnetic_order": "ferromagnetic", "kind_of_order_is_decided_in_this_method": false}, "notes_on_the_results": {"notes": ["Because of the f moments of Pu, none of the figures below is given as a value.", "They are fitted to E = −Σ J e·e over pairs of unit vectors, so a positive J favours parallel spins. There are 2 couplings, out to 8.5 Å, which take in those of longer bonds. The fit misses the energies by 0.00 meV per spin, where those energies span 0.73 meV per spin. The spins are Pu 6.0 μB, by the orders' net moments. Spin–orbit coupling is left out, and the functional describes the f moments of Pu badly, so what follows may be far from the truth.", "The chief couplings in meV, each with the first atom's number of such neighbours: Pu–Pu +0.18 (6 at 7.79 Å), +0.01 (6 at 8.51 Å).", "All of one atom's couplings add up to: Pu +1.10 meV.", "In the model this order is stable against every small turn, so no spiral, canting or other order lies lower.", "In a classical Monte Carlo (UppASD) it orders at 2.7 K, against 4.3 K in mean field. The Curie–Weiss temperature is +4.3 K for these classical spins.", "Magnons, by UppASD's linear spin-wave theory without anisotropy: their band is 0.54 meV wide, and the stiffness D of ħω = Dq² is 2.3 meV Å², the geometric mean of three principal values that run from 0.42 to 5.4. That is an exchange stiffness A of 0.02 pJ/m.", "The remaining notes are on the crystal's structure and ground state.", "The ground state's moments on plutonium are the spins alone, without the orbital moments that spin–orbit coupling brings. The real moments on plutonium, and their order, may be quite different, or they may vanish.", "The magnetic order is undecided, since the lowest states are too close to rank with confidence. The spins lie 7.8 Å or more apart and hardly couple, so they would be paramagnetic at all but the lowest temperatures."]}, "run_times": {"this_property": ["r²SCAN+U single point, 2 runs (18 atoms, 32 k-points, spin-polarised): 2.9 to 3.9 min each on 4 vCPUs (Intel Xeon).", "r²SCAN+U single point, 7 runs (36 atoms, spin-polarised): from 59 s to 3.2 min (both of those: 16 k-points) on 16 vCPUs (Intel Xeon), summing to 13 min.", "UppASD, classical Heisenberg Monte Carlo temperature scan with the model's ground state and spin waves (2 spins and 12 couplings per cell, supercells of some thousands of spins): 28 s on 16 vCPUs (AMD EPYC).", "Together these used 4.0 vCPU-hours."]}}